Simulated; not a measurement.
{"formula": "As2Se3", "space_group": "P2_1/c", "property": "refractive index and optical absorption", "method": {"name": "r²SCAN+rVV10 by independent particles, moved to HSE06's gap, without excitons, local fields, phonons or spin–orbit coupling", "program": "dft", "known_error": "In our tests on 54 crystals with direct gaps over 1.2 eV, it missed the refractive index measured below the gap by 3% on average, while Abbe numbers were about a quarter too high, and absorption near the edge was often only half the measured."}, "notes": ["Local fields would lower the index and the absorption most for light polarised perpendicular to its layers. In our tests on four layered semiconductors, that index less the one within the layers was 0.2 to 0.6 too high, so a large birefringence may be half the real one, and a small one many times too small or of the wrong sign.", "The onsets share the error of HSE06's gap. In our tests on 150 semiconductors to which it gave 1 to 4 eV, HSE06 missed the measured gap by 0.3 eV on average, and was up to about 1 eV too narrow in ionic ones.", "Coordinates of k are in the reciprocal axes of the conventional cell.", "The remaining notes are on the crystal's structure and ground state.", "The gap in r²SCAN+rVV10 is typically 20 to 30% too narrow, by our tests."], "structure": {"cell": {"a": 4.327, "b": 10.003, "c": 12.799, "beta": 109.23}, "sites": [["As", "4e", 0.1073, 0.1756, 0.4892], ["As", "4e", 0.3739, 0.1972, 0.7646], ["Se", "4e", 0.1292, 0.6195, 0.5972], ["Se", "4e", 0.3163, 0.0914, 0.3468], ["Se", "4e", 0.441, 0.7022, 0.3782]], "relaxed_in": "r²SCAN+rVV10", "starting_structure": "a measured one from the Crystallography Open Database"}, "values": {"refractive_index_at_long_wavelengths": 3.04, "electronic_permittivity": 9.26, "refractive_index_at_589_nm": 3.54, "refractive_index_at_589_nm_by_polarisation": {"along b": 3.29, "at 7° from a": 3.5, "nearly perpendicular to the ab plane": 3.8}, "birefringence_at_long_wavelengths": 0.4, "birefringence_at_589_nm": 0.509, "abbe_number": null, "onset_of_direct_absorption_at_1_per_μm_eV": 2.31, "onset_above_band_gap_eV": 0.31, "onset_of_direct_absorption_at_10_per_μm_eV": 2.51, "direct_absorption_at_589_nm_per_μm": 0, "efficiency_of_an_ideal_solar_cell_0.5_μm_thick_by_direct_absorption_percent": 14.1}, "measured": ["Measured on As2Se3 (phase not stated): electronic permittivity 8.8 (along c, 300 K).", "Measured: refractive index 2.966 (monoclinic, single crystal, at 632 nm, principal index n2, smaller of two listed).", "Measured: refractive index 3.24 (monoclinic, single crystal, at 632 nm, principal index n1, larger of two listed)."], "ground_state": {"method": "r²SCAN+rVV10", "program": "dft", "energy_above_hull_meV_per_atom": 0, "magnetic_order": "none"}, "notes_on_the_results": {"notes": ["Every transition is moved up by 0.49 eV, which makes the least direct gap 2.24 eV, as in HSE06. The band gap in HSE06 is 2.00 eV, and without phonons nothing is absorbed between the two.", "The transition across r²SCAN+rVV10's least direct gap, at a point near k = (0.23, 0.31, −0.29), is weak: its Kane energy 2|p|²/m is 0.03 eV, as a mean over polarisations. The first transition at that point whose mean Kane energy is 1 eV or more lies 1.24 eV higher.", "The polarisations' onsets lie close together: their spread, from where one reaches 1 per μm to where all do, is 0.04 eV.", "Up to 9 eV, the mean ε₂, smoothed, has a peak of 15 at 3.9 eV.", "The mean index rises by 0.5561 from 656 to 486 nm, for an Abbe number of 4.6, which doesn't count, since the crystal absorbs at or near those wavelengths.", "Sunlight (AM1.5G) offers 14.6 mA/cm² above the band gap of 2.00 eV, of which a film 500 nm thick on a mirror, with no reflection at its front, absorbs 9.1. With only the radiative loss of a perfect absorber with that gap, a film's efficiency would be 14.1%."]}, "run_times": {"this_property": ["HSE06 single point with band energies (20 atoms, 45 k-points, bands at 4 k-points): 8.3 min on 32 vCPUs (AMD EPYC).", "r²SCAN+rVV10 single point with independent-particle optics, 2 runs (20 atoms, 45 k-points): 17 s (1 k-point for the optics, 36 empty bands) and 4.7 min (95 empty bands) on 16 vCPUs (AMD EPYC).", "Together these used 5.8 vCPU-hours."]}}